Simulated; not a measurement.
{"formula": "Pr3GdAl4O12", "space_group": "R32", "property": "relaxed structure and formation energy", "method": {"name": "r²SCAN", "program": "our DFT code", "known_error": "On compounds of trivalent lanthanides with 4f in the core in our tests, it missed measured volumes by 1.5% and five formation enthalpies by 0.1 eV per atom on average. Its competing phases and elements may have used any of our builds. Put on one zero, their energies agreed within 0.13 meV per atom in nine of ten, but about one magnetic run in fifty ended in another state."}, "notes": ["A learned potential took the relaxation's first steps, and DFT finished it. No distortion of lower symmetry was looked for, except any that an order of spins or orbitals brings, so the crystal may be unstable against one.", "The hull is built from a list of measured and predicted phases of these elements, in the same method. Most of those were relaxed by a learned potential and then loosely by DFT, which in a few left the potential's cell as it was.", "A label such as Pr1 counts that element's sites, in the structure's order.", "Our list of phases has no other structure of this formula, so none was compared.", "Pr is calculated as trivalent, with its 4f electrons held in the core, so their moment and levels are left out. Its PAW file is pslibrary's, regenerated with an added f projector that was set by agreement with VASP.", "Holding 4f in the core leaves false steps in formation energy from one lanthanide to the next. In our tests against measurement, and relative to La₂O₃, the sesquioxides in plain r²SCAN are bound too weakly by 0.4 eV for each Pr, 0.25 for Nd and 0.1 for Sm, and too strongly by up to 0.1 for Tb to Er and 0.2 for Tm. Gd's and Lu's, with 4f in the valence, are 0.15 and 0.2 too weak on that scale. The steps are smaller in alloys. The energy above the hull mostly cancels these steps. A frozen 4f shell overstates the lanthanides' contraction. In our r²SCAN tests against measured cells, insulators' volumes were typically 2% too large with Pr or Nd and 1 to 2% too small with Dy to Tm, against 0.5% too large with Y, La or Lu. Pr's filled 4f level can really lie above the anions' bands, and narrow the gap greatly. Pr₂O₃'s measured optical gap is 3.9 eV (quoted by Boust et al., arXiv:2110.00400), while in our test HSE06 gave 5.3 with Pr's 4f shell frozen.", "The gap in r²SCAN is usually too narrow, unless a real 4f level lies inside it.", "r²SCAN can choose the wrong magnetic order, or give one to a crystal that really has none."], "caution": "Some of these results are doubtful; see the notes after them.", "structure": {"cell": {"a": 5.339, "c": 25.867}, "sites": [["Pr", "3a", 0, 0, 0], ["Pr", "6c", 0, 0, 0.2498], ["Gd", "3b", 0, 0, 0.5], ["Al", "6c", 0, 0, 0.1253], ["Al", "6c", 0, 0, 0.3755], ["O", "9d", 0.4565, 0, 0], ["O", "9e", 0.4402, 0, 0.5], ["O", "18f", 0.0011, 0.546, 0.2493]], "relaxed_in": "r²SCAN", "before_relaxation": {"source": "a guess, made by putting other elements into another crystal's structure, and relaxing or resizing it with learned potentials", "space_group": "R32", "cell": {"a": 5.378, "c": 26.09}, "sites": [["Pr", "3a", 0, 0, 0], ["Pr", "6c", 0, 0, 0.2498], ["Gd", "3b", 0, 0, 0.5], ["Al", "6c", 0, 0, 0.1252], ["Al", "6c", 0, 0, 0.3754], ["O", "9d", 0.4504, 0, 0], ["O", "9e", 0.4351, 0, 0.5], ["O", "18f", 0.0007, 0.5517, 0.2495]]}}, "values": {"formation_energy_eV_per_atom": -3.554, "energy_above_hull_meV_per_atom": 7, "band_gap_eV": 4.29, "density_g_per_cm3": 6.86, "volume_Å3_per_atom": 10.64, "magnetic_order_without_the_4f_moments_of_Pr": "ferromagnetic", "kind_of_order_is_decided_in_this_method": false, "net_moment_without_the_4f_moments_of_Pr_μB_per_formula_unit": 7.0, "dimensions_of_bonding": 3, "is_polar": false, "nearest_neighbours_Å": {"Al–O": 1.89, "Gd–O": 2.35, "Pr–O": 2.43}, "neighbours": {"Pr1 and Pr2": "12 O at 2.43 to 2.91 Å [PrO₁₂ cuboctahedron]", "Gd": "9 O (3 at 2.35 and 6 at 2.64 Å) [3 more O at 2.99 Å]", "Al1 and Al2": "6 O at 1.89 to 1.90 Å [AlO₆ octahedron]", "O1": "2 Al at 1.90 Å (166° apart) and 4 Pr (1 at 2.44, 2 at 2.66 and 1 at 2.90 Å)", "O2": "2 Al at 1.90 Å (161° apart), 1 Gd at 2.35 Å and 2 Pr at 2.66 Å", "O3": "2 Al at 1.89 and 1.90 Å (165° apart), 3 Pr (1 at 2.43, 1 at 2.68 and 1 at 2.91 Å) and 1 Gd at 2.64 Å"}, "shortest_distances_of_other_pairs_Å": {"Pr–Al": 3.22, "Gd–Al": 3.22, "Al–Al": 3.75, "Pr–Gd": 3.76, "Pr–Pr": 3.76}, "lowest_mixture_of_other_formulas": [{"formula": "PrAlO3", "space_group": "R-3c", "share_of_atoms": 0.75, "formation_energy_eV_per_atom": -3.555, "structure_is_from": "the Materials Project"}, {"formula": "GdAlO3", "space_group": "Pnma", "share_of_atoms": 0.25, "formation_energy_eV_per_atom": -3.579, "structure_is_from": "the Materials Project"}], "energy_above_that_mixture_meV_per_atom": 7}, "notes_on_the_results": {"notes": ["Through its 12 O, Pr1 shares faces with 6 Pr and 8 Al, and corners with 6 Pr and 6 Gd. Through its 12 O, Pr2 shares faces with 3 Pr, 3 Gd and 8 Al, and corners with 12 Pr. Through its 9 O, Gd shares faces with 6 Pr and 2 Al, edges with 6 Al, and corners with 6 Pr. Through its 6 O, Al1 shares faces with 5 Pr, edges with 3 Gd, and corners with 6 Al (Al–O–Al 161 to 165°). Through its 6 O, Al2 shares faces with 7 Pr and 1 Gd, and corners with 6 Al (Al–O–Al 165 to 166°).", "The formation energy is relative to double hcp Pr, ferromagnetic hcp Gd, fcc Al and O₂ molecules.", "The relaxed crystal is itself among the listed phases, one built by analogy with a form of LaPr₃Al₄O₁₂.", "The magnetic order is undecided, since the lowest states are too close to rank with confidence.", "Whether the band gap is direct is left open, since the calculated cell is nearly 4 copies of a smaller one, whose bands it folds together."]}, "run_times": {"relaxation_and_ground_state": ["The learned potential PET-OMat, first guess at the structure, which DFT may not use (20 atoms): 8 s on 4 vCPUs (AMD EPYC).", "Our DFT code, r²SCAN single point, 3 runs (spin-polarised): from 7 s (20 atoms, 49 k-points) to 11 s (40 atoms, 16 k-points, light settings) on 4 vCPUs (AMD EPYC), summing to 25 s.", "Our DFT code, r²SCAN single point, 4 runs (spin-polarised): from 6 s (40 atoms, 16 k-points, light settings) to 15 s (40 atoms, 98 k-points) on 16 vCPUs (AMD EPYC), summing to 35 s.", "Our DFT code, r²SCAN relaxation (20 atoms, 49 k-points, spin-polarised, 6 steps): 7 s on 16 vCPUs (AMD EPYC).", "Our DFT code, r²SCAN single point with band energies, 2 runs (20 atoms, 196 k-points, spin-polarised): 8 s (bands at 13 k-points) and 64 s (bands at 36 k-points) on 16 vCPUs.", "Together these used 33 vCPU-minutes."]}}